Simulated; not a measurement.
{"formula": "Sr2ZnO3", "space_group": "C2/c", "property": "spin–orbit splittings at the band edges", "method": {"name": "r²SCAN with spin–orbit coupling", "program": "dft", "known_error": "In our tests on 11 semiconductors with no atom heavier than tellurium, r²SCAN's split-off energies were typically 5% under the measured ones (in Carrier and Wei, arXiv:cond-mat/0403409), while its gaps are usually too narrow, and its spin splittings have had only one test against measurement (Sakano et al., arXiv:1205.3005)."}, "notes": ["The bands, and so the gap, were made self-consistent with spin–orbit coupling, with no atom moved.", "The crystal has an inversion, which with time reversal keeps every level twofold, so no band's spins are split.", "The remaining notes are on the crystal's structure and ground state.", "The gap in r²SCAN is typically 20 to 30% too narrow, by our tests."], "structure": {"cell": {"a": 5.595, "b": 10.889, "c": 11.906, "beta": 93.97}, "sites": [["Sr", "8f", 0.2325, 0.1045, 0.4255], ["Sr", "8f", 0.2311, 0.2086, 0.8481], ["Zn", "8f", 0.2214, 0.4953, 0.3384], ["O", "4e", 0, 0.6066, 0.25], ["O", "4e", 0, 0.9872, 0.25], ["O", "8f", 0.1753, 0.3208, 0.3694], ["O", "8f", 0.2223, 0.0998, 0.0281]], "relaxed_in": "r²SCAN", "starting_structure": "a calculated one from the Alexandria database"}, "values": {"r²SCAN_gap_without_the_coupling_eV": 3.14, "r²SCAN_gap_with_the_coupling_eV": 3.14, "valence_top_at": "Γ", "conduction_bottom_at": "Γ", "valence_spin_splitting_meV": 0, "valence_spin_splitting_coefficient_α_eV_Å": 0, "conduction_spin_splitting_meV": 0, "conduction_spin_splitting_coefficient_α_eV_Å": 0}, "ground_state": {"method": "r²SCAN", "program": "dft", "energy_above_hull_meV_per_atom": 10, "magnetic_order": "none"}, "notes_on_the_results": {"notes": ["Without the coupling, neither edge is a threefold level that lies clear of the other bands, so no split-off energy is given."]}, "run_times": {"this_property": ["r²SCAN+SOC single point with band energies (24 atoms, 30 k-points, with a search for the band edges): 6.3 min on 16 vCPUs (AMD EPYC)."]}}